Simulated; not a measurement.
{"formula": "Pd3CuGa4", "space_group": "R3", "property": "electric field gradients and quadrupole couplings", "method": {"name": "r²SCAN", "program": "our DFT code", "known_error": "In our tests on 74 crystals, 83 quadrupole couplings of various elements lay typically 10% from the measured ones, and within 25% four times in five, though small ones can be far off."}, "notes": ["The gradients are for atoms at rest. Vzz is the tensor's principal value of largest size. A coupling is the size of eQVzz/h, for the isotope's tabulated quadrupole moment Q (Stone, IAEA, INDC(NDS)-0833, 2021). A site's number counts its element's sites in the structure's order.", "The gradient at Pd is what is left of large parts that cancel. In our repeats of gradients over 0.3 × 10²¹ V/m² that passed our other checks, our DFT code's and VASP's sizes differed by over a quarter at 3 of 36 sites of Pd and 12 of 55 of Pt."], "caution": "Some of these results are doubtful; see the notes after them.", "values": {"sites": {"Pd": {"Vzz_1e21_V_per_m2": 0.79, "asymmetry": 0.33, "isotope": "105Pd", "quadrupole_coupling_size_MHz": 12.7, "highest_NQR_line_MHz": 3.72}, "Cu": {"Vzz_1e21_V_per_m2": 0.44, "asymmetry": 0.0, "Vzz_axis": "along c (towards a neighbouring Ga)", "isotope": "63Cu", "quadrupole_coupling_size_MHz": 2.34, "highest_NQR_line_MHz": 1.17}, "Ga1": {"Vzz_1e21_V_per_m2": -3.47, "asymmetry": 0.0, "isotope": "69Ga", "quadrupole_coupling_size_MHz": 14.4, "highest_NQR_line_MHz": 7.18}, "Ga2": {"Vzz_1e21_V_per_m2": -6.33, "asymmetry": 0.45, "isotope": "69Ga", "quadrupole_coupling_size_MHz": 26.2, "highest_NQR_line_MHz": 13.5}}}, "structure": {"cell": {"a": 6.896, "c": 8.434}, "sites": [["Pd", "9b", 0.0229, 0.7565, 0], ["Cu", "3a", 0, 0, 0.525], ["Ga", "3a", 0, 0, 0.2255], ["Ga", "9b", 0.101, 0.3929, 0.4349]], "relaxed_in": "r²SCAN", "starting_structure": "a calculated one, made by putting other elements into a structure from the Materials Project or the Crystallography Open Database and relaxing it with the learned potential PET-OMat"}, "ground_state": {"method": "r²SCAN", "program": "our DFT code", "energy_above_hull_meV_per_atom": 6, "magnetic_order": "none"}, "notes_on_the_results": {"notes": ["By Löwdin's projections, Cu's d orbitals hold 9.72 electrons, and dxy + dx²−y² − (dxz + dyz)/2 − dz² is +0.01, with z along the axis of Vzz. These counts move charge from anions to cations, so they compare only between sites with like neighbours, and to about 0.03 electron. A positive imbalance makes Vzz more positive, but uneven p orbitals, which aren't counted, often outweigh it.", "At Pd, Ga1 and Ga2, a coarser mesh of k-points may change the gradient by up to a quarter, or by 0.04 × 10²¹ V/m² where it is small."]}, "run_times": {"this_property": ["Our DFT code, r²SCAN single point with electric field gradients, 2 runs (8 atoms): 20 s (1,458 k-points) and 49 s (3,456 k-points) on 16 vCPUs (AMD EPYC).", "Our DFT code, r²SCAN single point (8 atoms, 686 k-points): 45 s on 4 vCPUs (AMD EPYC).", "Together these used 21 vCPU-minutes."]}}